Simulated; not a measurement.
{"formula": "Cs4CdSb2Cl12", "space_group": "R-3m", "property": "electronic permittivity and Born charges", "method": {"name": "HSE06 perturbation theory, with the ions held, on the structure from r²SCAN+rVV10", "program": "dft", "known_error": "In our tests of HSE06 on 19 crystals without moments, the electronic permittivity was typically 2% from the measured one, and at worst 35% too low."}, "notes": ["The indices and the reflectance, at normal incidence, hold well below the gap and above the vibrations, and the polarisability is by Clausius and Mossotti's relation. A single permittivity is a mean over directions, and the single index and the reflectance follow from the mean electronic permittivity. The principal indices are listed lowest first, and the birefringence is their spread.", "Tensors have x along a and y in the plane of a and b, and a Born tensor is that of the atom at its site's listed position, with a row for each direction of the field. An element's sites are numbered in the structure's order.", "The structure's stability wasn't tested in HSE06.", "The values leave out spin–orbit coupling.", "The remaining notes are on the crystal's structure and ground state.", "The gap of a halide in r²SCAN+rVV10 is typically 25 to 35% too narrow, by our tests."], "structure": {"cell": {"a": 7.505, "c": 36.646}, "sites": [["Cs", "6c", 0, 0, 0.1237], ["Cs", "6c", 0, 0, 0.3744], ["Cd", "3a", 0, 0, 0], ["Sb", "6c", 0, 0, 0.2446], ["Cl", "18h", 0.1601, 0.8399, 0.2071], ["Cl", "18h", 0.1621, 0.8379, 0.9586]], "relaxed_in": "r²SCAN+rVV10", "starting_structure": "a calculated one from the Open Quantum Materials Database"}, "values": {"electronic_permittivity": 3.25, "refractive_index": 1.8, "principal_refractive_indices": [1.802, 1.802, 1.805], "birefringence": 0.003, "reflectance_below_the_gap": 0.082, "electronic_polarisability_Å3_per_formula_unit": 61.0, "electronic_permittivity_tensor": [[3.25, 0, 0], [0, 3.25, 0], [0, 0, 3.26]], "born_charges_e": [{"site": "Cs1", "mean": 1.33, "tensor": [[1.25, 0, 0], [0, 1.25, 0], [0, 0, 1.49]]}, {"site": "Cs2", "mean": 1.31, "tensor": [[1.38, 0, 0], [0, 1.38, 0], [0, 0, 1.17]]}, {"site": "Cd", "mean": 3.09, "tensor": [[3.14, 0, 0], [0, 3.14, 0], [0, 0, 2.99]]}, {"site": "Sb", "mean": 4.0, "tensor": [[3.91, 0, 0], [0, 3.91, 0], [0, 0, 4.18]]}, {"site": "Cl1", "mean": -1.2, "tensor": [[-1.47, 0.5, 0.71], [0.5, -0.89, -0.41], [0.74, -0.43, -1.25]]}, {"site": "Cl2", "mean": -1.52, "tensor": [[-1.85, 0.57, 0.88], [0.57, -1.19, -0.51], [0.75, -0.44, -1.53]]}]}, "ground_state": {"method": "r²SCAN+rVV10", "program": "dft", "energy_above_hull_meV_per_atom": 0, "magnetic_order": "none"}, "run_times": {"this_property": ["HSE06 single point (19 atoms, 16 k-points): 24 s on 16 vCPUs (AMD EPYC).", "HSE06 DFPT permittivity and Born charges with their ground state (19 atoms, 16 k-points, further k-points of its own for the field's response): 2.2 min on 32 vCPUs (AMD EPYC).", "Together these used 76 vCPU-minutes."]}}